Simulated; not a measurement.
{"formula": "BaAg3Au2", "space_group": "P6/mmm", "property": "Mössbauer parameters", "of": {"nucleus": "197Au"}, "method": {"name": "r²SCAN", "program": "dft", "known_error": "Those of linear gold(I) were 11 to 38% too small, and those of square-planar gold(III) up to 1.9 mm/s off, most of all where the measured one is near zero."}, "notes": ["Spin–orbit coupling is left out, which can move the gradients at and beside Au. In our tests it moved some heavy elements' by next to nothing, and Bi's in Bi₂Se₃ by over half.", "The line was fitted to shifts from −1.47 to +2.45 mm/s, so one outside that range may be further off."], "values": {"sites": {"Au": {"isomer_shift_mm_per_s": null, "quadrupole_splitting_mm_per_s": -2.53, "Vzz_1e21_V_per_m2": -23.9, "asymmetry": 0, "Vzz_axis": "along c"}}}, "structure": {"cell": {"a": 5.822, "c": 4.598}, "sites": [["Ba", "1a", 0, 0, 0], ["Ag", "3g", 0.5, 0, 0.5], ["Au", "2c", "1/3", "2/3", 0]], "relaxed_in": "r²SCAN", "starting_structure": "a calculated one from the Open Quantum Materials Database"}, "ground_state": {"method": "r²SCAN", "program": "dft", "energy_above_hull_meV_per_atom": 55, "magnetic_order": "none"}, "notes_on_the_results": {"notes": ["The parameters are for atoms at rest. Velocities are for the γ ray of 77.3 keV. The splitting has the sign of eQVzz, for the ground level's tabulated quadrupole moment Q of +547 mb (Stone, IAEA, INDC(NDS)-0833, 2021).", "At Au the isomer shift comes out as +3.65 mm/s.", "By Löwdin's projections in the DFT code, Au's d orbitals hold 9.76 electrons, and dxy + dx²−y² − (dxz + dyz)/2 − dz² is +0.02, with z along the axis of Vzz. These counts move charge from anions to cations, so they compare only between sites with like neighbours, and to about 0.03 electron. A positive imbalance makes Vzz more positive, but uneven p orbitals, which aren't counted, often outweigh it.", "The isomer shift is against a source in Pt, from the density at the nucleus by a straight line that is fitted to the measured shifts of 12 sites. It misses those by nearly a fifth of their range, so the shift isn't given as a value."]}, "run_times": {"this_property": ["r²SCAN single point with electric field gradients (6 atoms, 3,528 k-points): 29 s on 4 vCPUs (Intel Xeon).", "r²SCAN single point with electric field gradients on a coarser k-mesh as a check (6 atoms, 1,694 k-points): 21 s on 4 vCPUs (Intel Xeon).", "r²SCAN single point (6 atoms, 891 k-points): 15 s on 4 vCPUs (AMD EPYC).", "Together these used 4.3 vCPU-minutes."]}}